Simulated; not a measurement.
{"formula": "C4H18CaCl2O8", "space_group": "C2/c", "property": "spin–orbit splittings at the band edges", "method": {"name": "r²SCAN with spin–orbit coupling", "program": "dft", "known_error": "In our tests on 11 semiconductors with no atom heavier than tellurium, r²SCAN's split-off energies were typically 5% under the measured ones (in Carrier and Wei, arXiv:cond-mat/0403409), while its gaps are usually too narrow, and its spin splittings have had only one test against measurement (Sakano et al., arXiv:1205.3005)."}, "notes": ["The bands, and so the gap, were made self-consistent with spin–orbit coupling, with no atom moved.", "The crystal has an inversion, which with time reversal keeps every level twofold, so no band's spins are split.", "Coordinates of k are in the reciprocal axes of the conventional cell.", "The remaining notes are on the crystal's structure and ground state.", "The gap in r²SCAN+rVV10 is typically 20 to 30% too narrow, by our tests."], "structure": {"cell": {"a": 12.408, "b": 10.774, "c": 8.918, "beta": 93.53}, "sites": [["Ca", "4e", 0, 0.2337, 0.25], ["H", "8f", 0.0353, 0.4502, 0.6552], ["H", "8f", 0.0572, 0.2906, 0.9262], ["H", "8f", 0.09, 0.0979, 0.5428], ["H", "8f", 0.1095, 0.0207, 0.3982], ["H", "8f", 0.1613, 0.1473, 0.0395], ["H", "8f", 0.1809, 0.3483, 0.5408], ["H", "8f", 0.1885, 0.49, 0.9998], ["H", "8f", 0.2009, 0.3907, 0.2838], ["H", "8f", 0.2273, 0.1863, 0.1822], ["C", "8f", 0.0287, 0.4422, 0.533], ["C", "8f", 0.141, 0.4256, 0.4799], ["O", "8f", 0.0341, 0.3362, 0.0132], ["O", "8f", 0.0838, 0.0999, 0.4339], ["O", "8f", 0.1291, 0.3981, 0.3225], ["O", "8f", 0.1628, 0.1399, 0.1485], ["Cl", "8f", 0.1451, 0.1664, 0.79]], "relaxed_in": "r²SCAN+rVV10", "starting_structure": "a measured one from the Crystallography Open Database"}, "values": {"r²SCAN_gap_without_the_coupling_eV": 5.86, "r²SCAN_gap_with_the_coupling_eV": 5.86, "valence_top_at": "zone-boundary point k = (0.5, 0.5, 0)", "conduction_bottom_at": "Γ", "valence_spin_splitting_meV": 0, "valence_spin_splitting_coefficient_α_eV_Å": 0, "conduction_spin_splitting_meV": 0, "conduction_spin_splitting_coefficient_α_eV_Å": 0}, "ground_state": {"method": "r²SCAN+rVV10", "program": "dft", "energy_above_hull_meV_per_atom": 95, "magnetic_order": "none"}, "notes_on_the_results": {"notes": ["Without the coupling, neither edge is a threefold level that lies clear of the other bands, so no split-off energy is given."]}, "run_times": {"this_property": ["r²SCAN single point, 2 runs (66 atoms): 11 s (18 k-points) and 15 s (75 k-points) on 16 vCPUs (AMD EPYC).", "r²SCAN single point with band energies, 2 runs (66 atoms, 18 k-points): 18 s (bands at 27 k-points) and 29 s (bands at 48 k-points) on 16 vCPUs (AMD EPYC).", "r²SCAN+SOC single point with band energies (66 atoms, 18 k-points, with a search for the band edges over many further k-points): 28 s on 16 vCPUs (AMD EPYC).", "Together these used 27 vCPU-minutes."]}}